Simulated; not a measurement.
{"formula": "LaAg(SO4)2", "space_group": "P-1", "property": "refractive index and optical absorption", "method": {"name": "r²SCAN by independent particles, moved to HSE06's gap, without excitons, local fields, phonons or spin–orbit coupling", "program": "dft", "known_error": "In our tests on 54 crystals with direct gaps over 1.2 eV, it missed the refractive index measured below the gap by 3% on average, while Abbe numbers were about a quarter too high, and absorption near the edge was often only half the measured."}, "notes": ["r²SCAN misplaces the f levels of La, so the transitions from or to them are unreliable.", "Coordinates of k are in the reciprocal axes of the conventional cell.", "The remaining notes are on the crystal's structure and ground state.", "r²SCAN puts Cu's and Ag's filled d levels too high, so such a compound's gap is typically 0.8 to 1.5 eV too narrow, and can close."], "caution": "Some of these results are doubtful; see the notes after them.", "values": {"refractive_index_at_long_wavelengths": 1.72, "electronic_permittivity": 2.97, "refractive_index_at_589_nm": 1.74, "refractive_index_at_589_nm_by_polarisation": {"at 26° from c": 1.72, "at 34° from b": 1.74, "at 6° from a": 1.76}, "birefringence_at_long_wavelengths": 0.038, "birefringence_at_589_nm": 0.04, "abbe_number": 71, "onset_of_direct_absorption_at_1_per_μm_eV": 6.08, "onset_above_band_gap_eV": 0.12, "onset_of_direct_absorption_at_10_per_μm_eV": 7.54, "direct_absorption_at_589_nm_per_μm": 0, "efficiency_of_an_ideal_solar_cell_0.5_μm_thick_by_direct_absorption_percent": 0.0}, "structure": {"cell": {"a": 6.503, "b": 6.774, "c": 7.147, "alpha": 87.03, "beta": 88.68, "gamma": 78.06}, "sites": [["Ag", "2i", 0.0825, 0.2183, 0.1524], ["La", "2i", 0.3773, 0.2709, 0.6773], ["S", "2i", 0.1229, 0.7016, 0.3374], ["S", "2i", 0.4011, 0.798, 0.8208], ["O", "2i", 0.013, 0.6207, 0.1882], ["O", "2i", 0.0375, 0.2319, 0.5164], ["O", "2i", 0.226, 0.866, 0.2658], ["O", "2i", 0.2378, 0.9771, 0.8641], ["O", "2i", 0.3002, 0.5427, 0.4126], ["O", "2i", 0.3032, 0.6243, 0.7946], ["O", "2i", 0.4395, 0.253, 0.0311], ["O", "2i", 0.4953, 0.1404, 0.3561]], "relaxed_in": "r²SCAN", "starting_structure": "a guess, made by putting other elements into another crystal's structure, and relaxing or resizing it with learned potentials"}, "ground_state": {"method": "r²SCAN", "program": "dft", "energy_above_hull_meV_per_atom": 0, "magnetic_order": "none"}, "notes_on_the_results": {"notes": ["Every transition is moved up by 1.91 eV, which makes the least direct gap 6.04 eV, as in HSE06. The band gap in HSE06 is 5.96 eV, and without phonons nothing is absorbed between the two.", "The transition across r²SCAN's least direct gap, at the zone-boundary point k = (0.5, 0, 0.5), is weak: its Kane energy 2|p|²/m is 0.01 eV, as a mean over polarisations. That is summed over the 2 transitions within about 0.03 eV of the lowest. No transition at that point up to 3.0 eV higher has a mean Kane energy of 1 eV.", "The polarisations' onsets lie close together: their spread, from where one reaches 1 per μm to where all do, is 0.07 eV.", "Up to 13 eV, the mean ε₂, smoothed, has peaks of 0.26 at 6.4 eV and 3.1 at 9.9 eV.", "Spin–orbit coupling, which is left out, narrows the least direct gap by 0.10 eV, and may move the onsets by as much.", "The onsets share the error of HSE06's gap. In our tests on crystals other than halides to which it gave 4 to 6 eV, HSE06 missed 14 measured band gaps by 0.4 eV on average, nearly always too narrow, and 28 edges of absorption by as much, either way."]}, "run_times": {"this_property": ["HSE06 single point with band energies (24 atoms, 3×3×3 k-mesh, bands at 8 k-points): 39 s on 16 vCPUs (AMD EPYC).", "r²SCAN single point with independent-particle optics, 2 runs (24 atoms, 60 k-points): 19 s (1 k-point for the optics, 65 empty bands) and 5.5 min (92 empty bands) on 16 vCPUs (AMD EPYC).", "Together these used 1.7 vCPU-hours."]}}